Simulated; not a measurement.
{"stack": "HfO₂ on In-terminated InP(001)", "model": "The clean cell has 221 atoms and is 11.8 × 11.8 Å in the plane. It repeats 16 Å of InP and 12 Å of amorphous HfO₂, with no vacuum. The cell is a periodic stack of 16 Å of InP(001), at its own r²SCAN lattice in the plane, and 12 Å of amorphous HfO₂, of about 9.7 g/cm³. The channel's two faces have 36 In–O and 2 In–H bonds. Two of the crystal's own bonds beside them have opened. The film has just enough oxygen to close every shell. The learned potentials NEP89 and PET-MAD melted the film and cooled it over about 160 ps, with restraints that kept the faces' chosen bonds, the layers and a small dipole, and kept it from crystallising. It was chosen from several such quenches for a clean gap and a weak field in the channel, in r²SCAN. r²SCAN made and undid 24 defects in it, to let it settle, and relaxed its atoms and its period. A real interface has many local structures, and this is only one model.", "method": "Plane-wave PAW DFT, with waves that fade out about a cutoff of 510 eV and end at 561, the one k-point (¼, ¼, ¼) and 0.01 eV of Gaussian smearing. The meta-GGA r²SCAN and the screened hybrid HSE06 each relaxed all the atoms, at a fixed lattice. A layer's band edges are calculated apart, in the same functional on a k-mesh, and lined up by the potential at its inner atoms. They are the bulk material's, and lack a thin layer's confinement, though a monolayer's are those of the lone sheet. A crystal's have r²SCAN's shift from spin–orbit coupling, which nothing else has, and a glass's lie in the tails of its bands. The edges of InP are its own crystal's, unstrained, over the whole zone and with r²SCAN's shift from spin–orbit coupling. The edges of amorphous HfO₂ are the mean highest filled and lowest empty levels of 6 bulk cells of about 110 atoms. They lie in its bands' tails, lack spin–orbit coupling, and in HSE06 scatter by 0.10 and 0.05 eV. Learned potentials quenched those cells, which were picked from more for a low energy and a wide gap, and DFT relaxed them.", "known_errors": "Against 36 measured valence offsets at insulators, HSE06 was 0.73 eV off on average (36% of their size), mostly too low. That missed our marks, but beat predicting no change between like cases. Against 21 measured barriers for electrons, counted from either edge of the channel, HSE06 was 0.62 eV off on average (19% of their size). That missed our marks, but beat predicting no change between like cases. Laboratories differ by over 1 eV on several of these pairs, and many samples have an interlayer that these stacks lack. This stack's HSE06 barrier for holes from InP into amorphous HfO₂, as a mean over its interfaces, is 0.15 eV (8%) under one laboratory's measurement. This stack's HSE06 barrier for electrons from the valence edge of InP into amorphous HfO₂, as a mean over its interfaces, is 0.01 eV (0%) over one laboratory's measurement. So small an interface with a glass has a dipole of its own: over the unstrained models of SiO₂ on Si(001), HSE06's barrier for holes runs from 3.4 to 4.1 eV, a range of 18%. G₀W₀'s edges aren't shown to be better than the hybrids'. It has no vertex terms or vibrations, its gap of Si is 1.41 eV, or 26% over the 1.12 measured at room temperature, and a start from r²SCAN made seven crystals' gaps 6 to 15% narrower.", "band_offsets": [{"at": "interface 1, the upper cation-terminated (001) face of InP under HfO₂", "from": "InP", "into": "amorphous HfO₂", "barrier for holes, eV": {"HSE06": 1.77, "HISS": 2.18, "TASK": 1.35, "r²SCAN": 1.28}, "barrier for electrons, eV": {"HSE06": 2.47, "HISS": 2.48, "TASK": 2.19, "r²SCAN": 2.17}}, {"at": "interface 2, the lower cation-terminated (001) face of InP under HfO₂", "from": "InP", "into": "amorphous HfO₂", "barrier for holes, eV": {"HSE06": 1.54, "HISS": 1.92, "TASK": 1.13, "r²SCAN": 1.1}, "barrier for electrons, eV": {"HSE06": 2.69, "HISS": 2.74, "TASK": 2.4, "r²SCAN": 2.34}}], "layers": [{"material": "InP", "heights_angstrom": [-0.3, 15.6], "bulk_gap_eV": {"HSE06": 1.32, "HISS": 1.7, "TASK": 1.78, "r²SCAN": 1.0}, "the edges' shifts by G₀W₀ from HSE06, in the bulk crystal, eV": {"valence": -0.57, "conduction": -0.42}, "HSE06's slope of an electron's energy along z, eV/nm, by a fit that is drawn towards zero where the sites scatter": -0.03}, {"material": "amorphous HfO₂", "heights_angstrom": [15.6, 27.6], "bulk_gap_eV": {"HSE06": 5.55, "HISS": 6.36, "TASK": 5.32, "r²SCAN": 4.44}, "HSE06's slope of an electron's energy along z, eV/nm, by a fit that is drawn towards zero where the sites scatter": 0.24}], "this_cell's_own_gap_at_its_k_point_eV": {"HSE06": 2.36, "HISS": 2.71, "TASK": 2.6, "r²SCAN": 1.94}, "structure_in_HSE06": {"lattice_angstrom": [[11.814, 0.0, 0.0], [0.0, 11.814, 0.0], [-0.802, 0.705, 27.911]], "symbols": ["In", "In", "In", "In", "In", "In", "In", "In", "P", "P", "P", "P", "P", "P", "P", "P", "In", "In", "In", "In", "In", "In", "In", "In", "P", "P", "P", "P", "P", "P", "P", "P", "In", "In", "In", "In", "In", "In", "In", "In", "P", "P", "P", "P", "P", "P", "P", "P", "In", "In", "In", "In", "In", "In", "In", "In", "P", "P", "P", "P", "P", "P", "P", "P", "In", "In", "In", "In", "In", "In", "In", "In", "P", "P", "P", "P", "P", "P", "P", "P", "In", "In", "In", "In", "In", "In", "In", "In", "O", "O", "O", "O", "O", "O", "O", "H", "O", "O", "O", "O", "O", "O", "O", "O", "O", "O", "O", "O", "O", "H", "O", "O", "Hf", "O", "O", "O", "O", "O", "Hf", "O", "O", "O", "O", "O", "O", "O", "O", "O", "O", "Hf", "O", "O", "Hf", "O", "O", "O", "O", "O", "O", "O", "O", "Hf", "Hf", "Hf", "Hf", "O", "O", "Hf", "Hf", "O", "O", "Hf", "O", "O", "O", "O", "O", "O", "O", "O", "Hf", "O", "Hf", "O", "O", "O", "O", "Hf", "Hf", "O", "O", "O", "O", "Hf", "O", "O", "O", "O", "Hf", "Hf", "Hf", "O", "Hf", "Hf", "Hf", "O", "Hf", "O", "Hf", "O", "Hf", "Hf", "O", "O", "Hf", "Hf", "Hf", "O", "O", "O", "O", "O", "Hf", "Hf", "Hf", "O", "Hf", "O", "O", "Hf", "O", "Hf", "Hf", "O", "O", "Hf", "O", "Hf", "Hf", "Hf", "O"], "positions_angstrom": [[-0.26, 3.14, 0.77], [2.73, 0.16, 1.15], [-0.1, 8.83, 0.25], [2.83, 6.48, -0.42], [5.93, 2.77, -0.09], [8.74, 0.18, 0.62], [5.28, 9.33, 0.28], [9.13, 5.61, 0.19], [1.34, 4.84, 1.69], [4.32, 1.92, 1.87], [1.06, 10.37, 2.0], [4.03, 7.57, 1.62], [7.17, 4.5, 1.52], [10.03, 1.7, 2.15], [6.94, 10.57, 1.8], [10.06, 7.5, 1.65], [-0.31, 0.14, 3.48], [2.65, 3.34, 3.25], [-0.25, 6.09, 3.22], [2.67, 8.92, 3.33], [5.6, 0.22, 3.35], [8.44, 3.21, 3.37], [5.65, 6.07, 2.99], [8.48, 9.01, 3.11], [1.25, 1.71, 4.73], [4.21, 4.72, 4.69], [1.15, 7.53, 4.8], [4.09, 10.51, 4.75], [7.06, 1.67, 4.83], [10.02, 4.67, 4.73], [7.05, 7.51, 4.61], [9.95, 10.42, 4.73], [-0.31, 3.14, 6.17], [2.64, 0.19, 6.24], [-0.34, 9.03, 6.23], [2.69, 6.09, 6.22], [5.57, 3.19, 6.22], [8.56, 0.14, 6.22], [5.61, 9.0, 6.15], [8.52, 6.11, 6.19], [1.16, 4.62, 7.64], [4.1, 1.7, 7.68], [1.14, 10.53, 7.69], [4.13, 7.58, 7.7], [7.06, 4.63, 7.7], [10.05, 1.62, 7.67], [7.08, 10.46, 7.66], [10.0, 7.55, 7.68], [-0.32, 0.16, 9.21], [2.61, 3.17, 9.14], [-0.31, 6.09, 9.13], [2.61, 9.04, 9.16], [5.6, 0.18, 9.06], [8.56, 3.11, 9.12], [5.58, 6.1, 9.19], [8.56, 9.01, 9.18], [1.15, 1.71, 10.63], [4.02, 4.66, 10.66], [1.12, 7.57, 10.64], [4.12, 10.56, 10.55], [7.08, 1.6, 10.57], [10.03, 4.59, 10.58], [7.09, 7.54, 10.66], [10.07, 10.42, 10.69], [-0.26, 3.25, 12.12], [2.67, 0.23, 12.01], [-0.34, 8.91, 12.3], [2.51, 6.13, 12.21], [5.53, 3.09, 11.94], [8.54, 0.09, 12.05], [5.58, 9.08, 12.01], [8.57, 6.01, 12.1], [0.96, 4.77, 13.76], [4.15, 1.65, 13.56], [1.3, 10.54, 13.5], [4.1, 7.71, 13.52], [6.98, 4.51, 13.42], [9.99, 1.68, 13.41], [7.04, 10.48, 13.56], [9.98, 7.33, 13.73], [-0.47, 0.05, 14.69], [2.83, 3.44, 14.74], [-0.81, 6.01, 15.78], [2.98, 9.4, 15.06], [5.77, 0.3, 15.03], [8.31, 2.89, 14.83], [5.61, 6.13, 14.77], [8.4, 8.88, 14.99], [-2.34, 4.3, 15.87], [4.47, 10.65, 16.0], [-1.64, -1.63, 15.16], [3.99, 5.07, 15.59], [-0.22, 0.01, 16.75], [2.51, 3.08, 16.78], [0.95, 5.65, 17.12], [2.16, 8.93, 16.49], [7.19, 1.5, 15.91], [9.09, 2.04, 17.9], [7.06, 7.17, 15.87], [8.6, 9.05, 17.14], [0.23, 8.21, 27.08], [3.12, -0.2, 27.76], [6.74, 2.26, 27.31], [-2.01, 5.06, 27.17], [0.53, 2.34, 28.13], [1.43, 1.23, 25.91], [-1.15, 11.08, 26.77], [2.22, 5.24, 26.68], [3.71, 2.39, 26.4], [8.73, -0.61, 28.1], [4.83, 10.44, 26.12], [7.34, 6.87, 26.4], [6.75, 13.22, 21.41], [1.98, 2.69, 22.32], [13.94, 20.01, 19.94], [14.53, 0.75, 23.75], [3.98, -2.03, 19.53], [6.8, -0.57, 17.79], [4.82, -0.95, 17.94], [5.2, 0.91, 24.94], [3.93, -7.28, 23.1], [6.57, 3.28, 24.35], [4.84, 8.0, 21.37], [7.84, 5.61, 18.91], [5.8, -3.0, 18.25], [-0.06, 10.02, 24.32], [-2.84, 15.27, 24.59], [0.6, -2.27, 18.32], [13.64, 5.98, 22.36], [2.21, 5.67, 24.4], [5.0, 0.3, 20.7], [12.12, 15.87, 20.77], [13.43, 10.69, 23.26], [16.8, 4.61, 25.99], [-6.34, 18.14, 18.39], [-2.73, 5.96, 24.32], [-12.22, 7.94, 16.73], [2.46, 22.18, 25.12], [15.84, 6.8, 24.13], [-1.56, 5.74, 17.89], [11.73, 15.05, 25.86], [-1.93, 10.8, 24.83], [10.41, 4.69, 25.21], [-5.57, -0.91, 24.62], [5.98, 4.57, 19.44], [2.03, 4.83, 19.19], [12.24, 12.27, 22.61], [-0.87, 11.47, 21.26], [9.51, 6.33, 19.99], [2.99, 18.92, 17.85], [9.3, 17.04, 21.71], [4.96, 10.22, 21.43], [-2.34, -1.66, 20.62], [1.96, 7.61, 25.27], [-0.45, 19.54, 22.95], [-5.09, 11.42, 22.62], [19.84, 9.86, 24.29], [0.17, 17.71, 24.82], [-7.18, -1.63, 23.42], [0.43, 0.08, 19.61], [0.97, 7.55, 18.22], [2.3, 8.76, 22.97], [16.05, -4.14, 19.42], [7.95, 12.05, 25.27], [9.8, 8.58, 25.39], [9.68, 11.2, 22.85], [2.17, 3.6, 24.68], [2.31, 16.11, 21.15], [15.2, 12.09, 25.78], [-3.32, 7.98, 19.39], [9.41, 13.85, 26.97], [-8.74, 14.28, 20.16], [7.7, 12.28, 19.89], [19.68, 4.62, 23.16], [-0.62, 3.37, 23.23], [0.54, -1.92, 21.34], [9.92, 4.16, 19.59], [2.82, 11.1, 21.49], [8.09, -1.62, 19.04], [5.01, 6.13, 22.33], [15.19, 13.08, 21.78], [-0.98, 12.72, 24.76], [1.86, 10.45, 19.67], [11.2, 13.02, 26.65], [11.7, 8.04, 24.92], [-7.43, 3.87, 18.34], [-3.62, -1.9, 22.14], [6.49, 5.01, 21.48], [8.04, 7.76, 24.5], [4.16, 7.75, 26.64], [3.11, 5.11, 17.42], [-10.81, 7.8, 21.72], [16.82, 13.93, 22.54], [8.23, 2.76, 22.05], [7.08, 13.34, 18.15], [10.9, 12.89, 18.38], [4.62, 14.83, 24.42], [10.39, 13.31, 20.51], [6.52, 17.88, 23.86], [-12.04, -4.97, 19.85], [15.95, 5.61, 20.52], [5.99, 8.46, 24.79], [5.49, 18.36, 25.71], [3.74, 8.8, 24.79], [1.84, 3.28, 26.66], [-2.07, -0.69, 18.32], [7.18, 7.42, 17.86], [2.92, 11.79, 18.42], [11.75, 14.63, 17.95], [8.92, 4.08, 17.77], [16.86, 12.97, 17.62], [-1.58, 15.11, 21.46], [3.39, 2.02, 18.24], [6.79, -1.99, 20.64], [-3.62, 19.81, 22.53], [-1.11, 9.86, 17.05], [-4.83, 3.62, 17.7], [7.84, 13.98, 25.62], [0.75, 13.88, 23.91], [11.88, 4.55, 18.79], [6.28, 14.4, 19.84]]}, "run_times": ["r²SCAN relaxation (221 atoms): 172 s on 16 vCPUs (AMD EPYC).", "r²SCAN single point with a search for lower states in the DFT code (221 atoms): 195 s on 32 vCPUs (AMD EPYC).", "HSE06 relaxation (221 atoms): 416 s on 32 vCPUs (AMD EPYC).", "HSE06 single point with a search for lower states in the DFT code (221 atoms): 71 s on one H200.", "HISS single point with a search for lower states in the DFT code (221 atoms): 102 s on one H200.", "TASK single point with a search for lower states in the DFT code (221 atoms): 180 s on 32 vCPUs (AMD EPYC)."]}